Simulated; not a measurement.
{"formula": "SrCuScS3", "space_group": "Cmcm", "property": "point defect", "of": {"defect": "Sc vacancy"}, "method": {"name": "HSE06 supercell at one k-point, with the atoms held where r²SCAN left them after a search in PBEsol, and corrected for its size", "program": "VASP 6.6.1, with our DFT code for the band gap and the permittivities, and pydefect 0.10.1 for the correction"}, "notes": ["Charges from +1 to −3 were calculated, in a supercell of 60 atoms whose images lie 9.7 Å apart. There, at one mean-value k-point, away from Γ, VASP relaxed 25 defect structures with PBEsol, and then, with r²SCAN, the best at each charge that the defect held. A relaxation stops, often at its first step in the second functional, once it is predicted to gain under 4 meV more in the first or 8 meV in the second, and that gain is counted. One that runs out of steps may have up to 50 meV left. The size correction (after Kumagai and Oba) uses a static permittivity of 13 to 21 by axis.", "At a charge of −1 or above, the vacancy's holes can bond the anions around it in many ways. So further starting structures brought those anions together, or moved one towards the empty site. The most promising new structures, if any, were also relaxed in r²SCAN, and count where it finds them clearly lower. A still lower one isn't ruled out.", "The remaining notes are on the crystal's structure and ground state.", "r²SCAN puts Cu's and Ag's filled d levels too high, so such a compound's gap is typically 0.6 to 1.1 eV too narrow, and can close."], "caution": "Some of these results are doubtful; see the notes after them.", "values": {"host_band_gap_eV": 1.89, "stable_charges": null, "transition_levels": [{"charges": "0/-1", "above_valence_band_eV": null, "below_conduction_band_eV": null}, {"charges": "-1/-3", "above_valence_band_eV": null, "below_conduction_band_eV": null}]}, "structure": {"cell": {"a": 3.827, "b": 12.906, "c": 9.744}, "sites": [["Sr", "4c", 0, 0.2522, 0.25], ["Cu", "4c", 0, 0.5292, 0.25], ["Sc", "4a", 0, 0, 0], ["S", "4c", 0, 0.9275, 0.25], ["S", "8f", 0, 0.3679, 0.5587]], "relaxed_in": "r²SCAN", "starting_structure": "a calculated one, made by putting other elements into a structure from the Materials Project or the Crystallography Open Database and relaxing it with the learned potential PET-OMat"}, "ground_state": {"method": "r²SCAN", "program": "our DFT code", "energy_above_hull_meV_per_atom": 0, "magnetic_order": "none"}, "notes_on_the_results": {"notes": ["VASP then ran HSE06 on four of the defect's structures and on the perfect cell, with the atoms held. Those are the states that were stable in r²SCAN or might become so, and the hybrid hasn't tested any other charge. The valence-band top is the perfect cell's highest level, moved by r²SCAN's step from its k-point to the true top, and the gap of 1.9 eV is HSE06's by our DFT code.", "The study in r²SCAN has these doubts. The closed shell at a charge of −1 came out unstable beside a stable open one, from whose structure it wasn't started. So a lower form or spin of it may have been missed, and its energy and levels aren't settled. A separate search, for the crystal's doping limits, found this defect lower, with a formation energy at the valence-band top of 2.84 eV at a charge of −2. So which charges are stable isn't settled, nor is any level or energy that this undercuts. Whether a charge more positive than −2 is stable isn't known, since that turns on an energy that this method can't give. The hybrid ran only on its structures, so a level beside a charge of +1, 0, −1, −2 and −3 isn't settled here either.", "As the Fermi level rises through the gap, the defect's charge seems to go from 0 to −1, then −3. (0/−1) isn't settled, and came out 0.31 eV above the valence-band top and 1.58 eV below the conduction-band bottom. (−1/−3) isn't settled: at a charge of −2, the search for a trapped hole found only one that has at most a quarter of its orbital on any one atom, and whose depth this method can't give. Whatever that state's energy, the charges −1 and −3 cross 0.34 eV above the valence-band top and 1.55 eV below the conduction-band bottom. The charge of −1 may not be stable at all, since the state at a charge of −2 may lie lower. No positive state was found to be stable in the gap (though +1 misses by under 0.01 eV).", "Counting from the valence-band top, the study from r²SCAN's energies, in the same gap, has (+1/0) at 0.18 eV; (0/−3) unsettled at 0.41 eV. Not all of that study's levels are settled.", "At a charge of −3, its 6 nearest S (at first 2.62 Å away) move by up to 0.2 Å outwards, and its 4 nearest Cu (at first 3.12 Å away) move about 0.05 Å inwards. At a charge of −1, its 6 nearest S (at first 2.62 Å away) move by up to 0.2 Å outwards and 0.6 Å inwards, and its 4 nearest Cu (at first 3.12 Å away) move by under 0.05 Å on average, and two S have formed a bond of 2.14 Å. At a charge of 0, with one unpaired electron and 51% of the atoms' spin on two Cu and two S, its 6 nearest S (at first 2.62 Å away) move by up to 0.2 Å outwards and 0.6 Å inwards, and its 4 nearest Cu (at first 3.12 Å away) move about 0.05 Å inwards, and two S have formed a bond of 2.14 Å."], "on_the_method": {"known_error": "This sort of defect wasn't checked systematically, but donors' levels deeper than 0.1 eV were 0.3 eV from measured ones on average, and anion vacancies' 0.5 eV."}}, "run_times": {"this_property": ["Our DFT code, r²SCAN single point (12 atoms, 48 k-points): 9 s on 4 vCPUs (Intel Xeon).", "Our DFT code, HSE06 single point with band energies (12 atoms, 96 k-points, bands at 1 k-point): 73 s on 16 vCPUs (AMD EPYC).", "Our DFT code, r²SCAN single point with band energies (12 atoms, 96 k-points, bands at 4 k-points): 16 s on 4 vCPUs (Intel Xeon).", "Our DFT code, r²SCAN DFPT Γ-point phonons, permittivity and Born charges with their ground state (12 atoms, 96 k-points, further k-points of its own for the field's response): 53 s on 16 vCPUs (AMD EPYC).", "pydefect, finite-size charge corrections, 36 runs: 2 to 5 s each on 4 vCPUs, summing to 89 s.", "Its runs, timed or not, include those on the perfect crystal, and the semilocal search for the defect's structures."]}}